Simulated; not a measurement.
{"formula": "CrB4", "space_group": "Pnnm", "property": "pair of antisites", "of": {"defect": "B and Cr on each other's sites", "ends_as": "another defect, in which an exchanged atom lies far from the site that it was given", "charge": 0}, "method": {"name": "r²SCAN supercell, relaxed in a fixed cell", "program": "dft", "known_error": "It wasn't checked against measurement; in seven tests a larger cell changed it by up to 0.34 eV, and may change it by more where the two atoms aren't neighbours or leave their sites."}, "notes": ["Two nearby atoms of unlike elements, from among B and Cr, were exchanged in a supercell of 80 atoms that repeats every 9.2 Å, and all atoms were relaxed in the fixed cell.", "An element's sites are numbered in the order in which the structure lists them."], "caution": "Some of these results are doubtful; see the notes after them.", "values": {"energy_to_exchange_two_nearby_atoms_eV": 6.21}, "structure": {"cell": {"a": 4.705, "b": 5.445, "c": 2.846}, "sites": [["Cr", "2a", 0, 0, 0], ["B", "4g", 0.1633, 0.3683, 0], ["B", "4g", 0.2256, 0.6804, 0]], "relaxed_in": "r²SCAN", "starting_structure": "a calculated one from the Materials Project"}, "ground_state": {"method": "r²SCAN", "program": "dft", "energy_above_hull_meV_per_atom": 0, "magnetic_order": "none"}, "notes_on_the_results": {"notes": ["The cheapest pair is B1–Cr (2.25 Å), whose exchange takes 6.21 eV.", "The exchanged Cr ends 1.0 Å from the site that it was given, so the energy is that of what the swap turns into, and not of a plain pair of antisites. The distances that shorten by 0.4 Å or more, to under 3.6 Å, are 1 B–Cr from 2.85 to 2.10 Å, 1 B–Cr from 3.18 to 2.23 Å, 1 B–Cr from 3.33 to 2.30 Å, 1 B–B from 2.89 to 1.76 Å, 2 B–B from 2.25 to 1.80 Å, 1 Cr–Cr from 3.57 to 2.98 Å and 118 more, which may include new bonds. Besides, 2 B and 1 Cr move by 0.7 to 1.0 Å.", "The exchanged atoms' moments: Cr +1.0 μB, against +0.0 on its own site. Each is counted in a sphere whose size follows the atom's shortest bond, so part of a change can come from that. It has a moment of 1.62 μB.", "A learned potential (PET-OMat) gave DFT its first guesses, and looked for other minima only for other pairs. Also relaxed: B2–Cr (2.16 Å) from its first guess, 0.21 eV higher; B2–Cr (2.16 Å) from a pushed guess, 0.41 eV higher; B2–Cr (2.04 Å) from a pushed guess, 0.48 eV higher; B2–Cr (2.04 Å) from its first guess, 0.72 eV higher. A further pair was relaxed only with that potential, which can't rule out B1–Cr (2.15 Å)."]}, "run_times": {"this_property": ["The learned potential PET-OMat, relaxations of a supercell with an antisite pair (80 atoms, 4 defect positions): 56 s on 16 vCPUs (Intel Xeon).", "r²SCAN relaxation in a fixed cell, 9 runs (80 atoms, 3×3×3 k-mesh): from 4.1 min (9 steps) to 89 min (spin-polarised, 26 steps) on 16 vCPUs, summing to 2.7 h.", "r²SCAN single point, 9 runs: from 4 s (10 atoms, 2,048 k-points) to 11 min (80 atoms, 3×3×3 k-mesh, spin-polarised) on 16 vCPUs, summing to 42 min.", "r²SCAN single point (10 atoms, 216 k-points): 2 s on 4 vCPUs (AMD EPYC).", "r²SCAN single point (80 atoms, 256 k-points, spin-polarised): 29 min on 32 vCPUs (Intel Xeon).", "Together these used 70 vCPU-hours.", "Its runs, timed or not, include those on the perfect crystal."]}}